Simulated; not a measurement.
{"fragment": "SiCl4", "formula": "SiCl4", "covered_by": "CH2CHCH2*, 6 in the cell, or 3.8 a nm²", "face": "MnP-type RhSi(011)", "about": "Part of a network of reactions for the thermal atomic layer deposition of RhSi on itself. The slab was cut from the crystal at rev-vdW-DF2's lattice (a = 5.570, b = 3.107, c = 6.393 Å), and is 7.0 Å thick, with its lowest 50% of atoms held and Si outermost. In rev-vdW-DF2 it had the lowest surface energy of 38 endings of 9 low-index faces that aren't polar, each in its smallest cell, at chemical potentials midway between those of the film's equilibria with its two neighbouring solids. In rev-vdW-DF2's tests of this slab with Cl, CO and an adatom, a finer k-mesh than the energies' moved an energy of adsorption by up to 0.02 eV (1.2%), and more held layers by 0.05 eV (3.8%), where the percentages are of those energies' mean size. The film is taken to be this form of the crystal, though it may grow in another, or be amorphous.", "method": "Plane-wave PAW DFT in our DFT code. rev-vdW-DF2 made the structures and vibrations, from starts that learned potentials proposed, and r²SCAN+rVV10, optB88-vdW and RPBE are single points on those structures. optB88-vdW is close kin to rev-vdW-DF2, so their agreement shows little. RPBE has no dispersion, so it binds large fragments too weakly, to the slab and to each other. A star marks what is adsorbed. Energies are electronic, with no zero-point energy unless they say so. PET-MAD ran with D3 dispersion. The slab is Rh48Si48, with its lowest 48 atoms held, in a cell of 1.58 nm² by 27.5 Å, with a dipole correction. Its k-mesh is 2×2 shifted for structures and 2×2 shifted for energies, which are extrapolated from a Gaussian smearing of 0.2 eV. Each energy had a search for lower electronic states. rev-vdW-DF2's also tested for a magnet, and the other methods have spin only where it found one. In a bond or a structure the slab's atoms are marked (s) and the layer's (l), and z is from the slab's highest atom under the layer alone. Atoms count as bonded within 1.22 times the sum of their covalent radii plus 0.1 Å, and hollows of different stacking aren't told apart. Wavenumbers are with the slab held still, so by the reduced mass the stretch of a bond to one of its atoms is too low, by up to about half where that atom is much the lighter. The layer is held still too, so the stretch of a heavy atom's bond to one of its light atoms can be several times too low. The layer's copies are spectators, and whatever the equation names is added to them. Every structure has that same count, which stay whole on the slab but are arranged anew, and its energy is taken against the layer alone, as its own search arranged it, which needn't be the lowest way. What is added can squeeze the spectators into the rest of a small cell, which can cost more than on a wide face at this coverage. Only a metal atom that is added, bare or in a complex, may bond to spectators, and not if one of its ligands is their like. Any other bond to one counts as another species, and so as another step. Whether such a layer would form, or last at a process's temperature, isn't tested here.", "the_layer_alone_in_rev-vdW-DF2": {"copies_by_their_bonds": {"C to 1 Rh (×2); C to 1 Si": 3, "C to 1 Si": 2, "C to 1 Rh; C to 1 Si (×2)": 1}}, "known_errors": ["Against 9 binding energies of H, O and small molecules on Ru, Rh and Ir, derived from measurements, the mean absolute error was 0.33 eV (29% of the mean size) in rev-vdW-DF2, 0.49 (43%) in r²SCAN+rVV10, 0.33 (29%) in optB88-vdW and 0.29 (25%) in RPBE. In rev-vdW-DF2, all of them were too strong. RPBE's error is mostly that of NH₃ and two alkanes, which it binds too weakly or not at all. In rev-vdW-DF2, 7 differences between them of over 0.2 eV (0.61 on average) were 25% off, and 100% had the right sign. So rev-vdW-DF2 missed our pass mark (0.2 eV and 25%, with differences under 50% off and 85% right in sign). Trends between faces are barely tested. No measured case had a halogen, a precursor or a large ligand, or was on Mo or a compound.", "That check is of clean faces. Among spectators only two values were checked, water's binding among O on Ru and CO's barrier to burning among O on Rh (with 0.44 of a layer, against the measured 0.5), and the mean absolute error was 0.18 eV (20% of the mean size) in rev-vdW-DF2, 0.33 (37%) in r²SCAN+rVV10, 0.18 (21%) in optB88-vdW and 0.27 (30%) in RPBE. These are too few for a pass.", "A lower arrangement may exist. A fragment that is no step's reactant has seldom had such a start.", "Of 161 random states and tops on covered faces, a search twice as long from another seed found one lower by over 0.1 eV for 29 (18%), by 1.12 eV at most, and only a higher one for 25. It found one for 1 of the 2 that had none.", "In 14 random cases with no spin in the narrower cells, VASP's r²SCAN+rVV10 gave the saddles' heights over their two ends within 0.008 eV of this program's on average (1.0% of their mean size), and 0.04 eV at worst."], "search": "The learned potential PET-MAD relaxed 56 starts, and then 64 changes to the lowest. The starts brought the free molecule down onto the layer or into a hole in it, or took its poses from the clean face, so a lower form may lie behind a barrier. Another learned potential relaxed the lowest again. DFT relaxed 6 of the proposed structures.", "reaction": "SiCl4(g) → SiCl4*", "its_energy_eV": {"covered": {"rev-vdW-DF2": -0.35, "r²SCAN+rVV10": -0.39, "optB88-vdW": -0.49, "RPBE": 0.2, "range": "0.69 eV, 193% of their mean size (0.14 eV without RPBE)", "signs": "differ, but only by RPBE's"}, "clean": {"rev-vdW-DF2": -0.43, "r²SCAN+rVV10": -0.51, "optB88-vdW": -0.56, "RPBE": 0.28}}, "rise_from_the_clean_face_eV": {"rev-vdW-DF2": 0.08, "r²SCAN+rVV10": 0.12, "optB88-vdW": 0.06, "RPBE": -0.08, "range": "0.20 eV, of values near zero (0.06 eV without RPBE)", "signs": "differ, but only by RPBE's"}, "in_rev-vdW-DF2": {"bonded": "it lies clear of the slab", "bonded_on_the_clean_face": "no bond to the slab", "bonds_to_the_slab_Å": "none, and the nearest contact is 4.81 Å", "own_bonds_Å": {"Cl1–Si2": 2.03, "Si2–Cl3": 2.04, "Si2–Cl4": 2.04, "Si2–Cl5": 2.04}, "bader_charge_e": -0.01, "bader_charges_e": {"Cl1": -0.71, "Si2": 2.87, "Cl3": -0.72, "Cl4": -0.72, "Cl5": -0.72}, "work_function_eV": {"the_layer_alone": 4.09, "with_it": 4.07}, "wavenumbers_cm-1": "11 18 20 30 35 43 139 142 207 208 209 395 580 587 592", "to_the_nearest_spectators_Å": ["Cl5–H(l) 2.80", "Cl3–H(l) 2.96", "Cl5–H(l) 3.16"], "structure_Å": "Cl1 0.00 0.00 5.41; Si2 -1.40 1.47 5.33; Cl3 -0.50 3.28 5.06; Cl4 -2.46 1.50 7.07; Cl5 -2.67 1.10 3.78; H(l) -4.27 -0.05 1.78; H(l) 0.16 2.05 2.45; H(l) -1.14 -1.20 2.26"}, "run_times": ["a search for a fragment's layers with the learned potential PET-MAD (208 atoms): 9,397 s on 16 vCPUs (AMD EPYC).", "anneals by molecular dynamics, and relaxations with a learned potential, and not DFT (144 atoms): 62 s on one shared H100.", "relaxations with a learned potential, and not DFT, 2 runs (144 to 149 atoms): 2 s each on one shared H100.", "rev-vdW-DF2 relaxation of a slab in our DFT code, 11 runs (144 to 149 atoms): 214 to 793 s each on 16 vCPUs (AMD EPYC, Intel Xeon).", "rev-vdW-DF2 single point on a slab in our DFT code, with a search for lower electronic states, 6 runs (144 to 149 atoms): 41 to 1,062 s each on 16 vCPUs (AMD EPYC, Intel Xeon).", "a search for a fragment's poses with the learned potential PET-MAD (101 atoms): 840 s on 16 vCPUs (AMD EPYC).", "a search for a fragment's poses among spectators with the learned potential PET-MAD (149 atoms): 1,000 s on 16 vCPUs (Intel Xeon).", "r²SCAN+rVV10 single point on a slab in our DFT code, with a search for lower electronic states, 3 runs (144 to 149 atoms): 181 to 229 s each on 16 vCPUs (AMD EPYC).", "optB88-vdW single point on a slab in our DFT code, with a search for lower electronic states, 3 runs (144 to 149 atoms): 50 to 166 s each on 16 vCPUs (AMD EPYC, Intel Xeon).", "RPBE single point on a slab in our DFT code, with a search for lower electronic states, 3 runs (144 to 149 atoms): 37 to 54 s each on 16 vCPUs (AMD EPYC, Intel Xeon).", "rev-vdW-DF2 force constants of an adsorbate by finite differences in our DFT code (149 atoms): 1,174 s on 16 vCPUs (Intel Xeon)."]}